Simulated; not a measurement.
{"formula": "Ba3CaIr2O9", "space_group": "C2/c", "property": "a calculation that gave no result", "of": {"calculation": "the electrons' response", "settings": {"functional": "hse06"}}, "method": {"name": "the electrons' response in HSE06, for the crystal as relaxed in r²SCAN", "program": "dft"}, "notes": ["The remaining notes are on the crystal's structure and ground state.", "The crystal's structure is within 0.1 Å of space group P6_3/mmc.", "Without a U, r²SCAN can turn an insulating oxide or halide with moments into a metal.", "The magnetic orders were compared without spin–orbit coupling, which is strong on Ir, and can change which is lowest.", "r²SCAN can give a metal moments that are too large, or that the real one lacks, and can choose the wrong order."], "caution": "The crystal's structure or ground state is in some doubt; see the notes after the results.", "structure": {"cell": {"a": 5.895, "b": 10.217, "c": 14.572, "beta": 90.3}, "sites": [["Ba", "4e", 0, -0.0001, 0.25], ["Ba", "8f", 0.001, 0.3333, 0.5863], ["Ca", "4a", 0, 0, 0], ["Ir", "8f", 0.0022, 0.3332, 0.1638], ["O", "4e", 0, 0.4886, 0.25], ["O", "8f", 0.0041, 0.1795, 0.0882], ["O", "8f", 0.2268, 0.4103, 0.4131], ["O", "8f", 0.2334, 0.2554, 0.2515], ["O", "8f", 0.2354, 0.4104, 0.09]], "relaxed_in": "r²SCAN", "starting_structure": "a calculated one from the Materials Project"}, "ground_state": {"method": "r²SCAN", "program": "dft", "energy_above_hull_meV_per_atom": 8, "magnetic_order": "antiferromagnetic"}, "notes_on_the_results": {"notes": ["It was stopped before it finished.", "The remaining notes are on the crystal's structure and ground state.", "Another structure of this formula, one from the Materials Project in space group P-3m1, lies 5 meV per atom below the crystal.", "In its magnetic order, a distortion strains the crystal by up to 0.5% and shifts atoms by up to 0.06 Å, which is averaged out in the structure that is given.", "By the formula's charges, its Ir has four 5d electrons, and in an octahedron spin–orbit coupling usually leaves such an ion with no moment (J = 0). So the real crystal may well have no moments on Ir, and no order of them. In our tests K₂OsBr₆ and Ba₂YIrO₆ kept their moments even with the coupling, though both are really non-magnetic (Warzanowski et al., doi:10.1103/PhysRevB.108.125120, 2023; and Hammerath et al., arXiv:1707.06027, 2017)."]}, "run_times": {"this_calculation": ["HSE06 single point (60 atoms, 12 k-points, spin-polarised): 16 min on 16 vCPUs (AMD EPYC).", "HSE06 DFPT permittivity and Born charges with their ground state, unfinished (60 atoms, 12 k-points, spin-polarised): 20 h on 32 vCPUs (AMD EPYC).", "Together these used 644 vCPU-hours."]}}